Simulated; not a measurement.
{"formula": "HfTi2Rh3", "space_group": "P4/mmm", "property": "electric field gradients and quadrupole couplings", "method": {"name": "r²SCAN", "program": "dft", "known_error": "In our tests on 74 crystals, 83 quadrupole couplings of various elements lay typically 10% from the measured ones, and within 25% four times in five, though small ones can be far off."}, "notes": ["The gradients are for atoms at rest. Vzz is the tensor's principal value of largest size. A coupling is the size of eQVzz/h, for the isotope's tabulated quadrupole moment Q (Stone, IAEA, INDC(NDS)-0833, 2021). A site's number counts its element's sites in the structure's order.", "Spin–orbit coupling is left out, which can move the gradients at and beside Hf. In our tests it moved some heavy elements' by next to nothing, and Bi's in Bi₂Se₃ by over half."], "caution": "Some of these results are doubtful; see the notes after them.", "values": {"sites": {"Hf": {"Vzz_1e21_V_per_m2": -16.0, "asymmetry": 0.0, "isotope": "177Hf", "quadrupole_coupling_size_MHz": 1303, "highest_NQR_line_MHz": 279}, "Ti": {"Vzz_1e21_V_per_m2": 0.93, "asymmetry": 0.0, "Vzz_axis": "along c", "isotope": "49Ti", "quadrupole_coupling_size_MHz": 5.57, "highest_NQR_line_MHz": 1.19}, "Rh1": {"Vzz_1e21_V_per_m2": -2.77, "asymmetry": 0.0}, "Rh2": {"Vzz_1e21_V_per_m2": -3.89, "asymmetry": 0.0}}}, "structure": {"cell": {"a": 3.027, "c": 10.159}, "sites": [["Hf", "1a", 0, 0, 0], ["Ti", "2g", 0, 0, 0.3408], ["Rh", "1d", 0.5, 0.5, 0.5], ["Rh", "2h", 0.5, 0.5, 0.1936]], "relaxed_in": "r²SCAN", "starting_structure": "a calculated one from the Alexandria database"}, "ground_state": {"method": "r²SCAN", "program": "dft", "energy_above_hull_meV_per_atom": 41, "magnetic_order": "none"}, "notes_on_the_results": {"notes": ["At Hf, Rh1 and Rh2, a coarser mesh of k-points may change the gradient by up to a quarter, or by 0.04 × 10²¹ V/m² where it is small."]}, "run_times": {"this_property": ["r²SCAN single point with electric field gradients (6 atoms, 4,332 k-points): 18 s on 16 vCPUs (AMD EPYC).", "r²SCAN single point with electric field gradients (6 atoms, 1,936 k-points): 27 s on 4 vCPUs (AMD EPYC).", "Together these used 6.6 vCPU-minutes."]}}